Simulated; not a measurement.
{"subject": "Diffusion of one Ta adatom on W(110) under 3% of biaxial tension", "series": ["Adatoms on W(110) under 3% of biaxial tension, in which the adatom changes", "Ta adatoms on W(110), under strain, in which the biaxial strain changes"], "substrate": "The cell has W₆₄ and one adatom, in 11.28 × 11.28 Å at 109°, and is 22.2 Å high. It was cut from the bcc crystal (a = 3.162 Å in r²SCAN+rVV10), with close-packed rows along x, and its lowest 32 atoms are held. The clean slab was relaxed in each semilocal method, also from one random shake, which found nothing lower by over 0.02 eV. No other reconstruction was tried, whatever the real face does.", "method": {"r²SCAN+rVV10": "Plane-wave PAW in the DFT code, with a cutoff of 450 eV (the middle of a smooth one), 3 × 3 k-points centred on Γ, Gaussian smearing of 0.15 eV extrapolated to zero, and a dipole correction. Sites and saddles were run without spin, unless a test of each found a lower magnetic state. Each site and saddle is converged to 0.03 eV/Å on DFT's own forces, and each saddle's DFT curvature along its path is negative or nearly zero, unless a doubt says otherwise. Forces had an SCF tolerance of 1e-6 eV an atom, which is looser than the default. Each energy had the default, and the program's search for lower electronic states.", "PBEsol": "Converged in the same way at its own lattice constant (-0.2%), with a cutoff of 420 eV. Its points began at r²SCAN+rVV10's, and it had no search of its own for other sites or paths.", "RPBE": "Converged in the same way at its own lattice constant (+1.1%), with a cutoff of 420 eV. Its points began at r²SCAN+rVV10's, and it had no search of its own for other sites or paths.", "search": "The learned potential PET-MAD-S v1.6.0 and then PET-OMat-S v1.0.0, corrected to this case's 9 r²SCAN+rVV10 points, proposed the structures. From 6 unlike places it found 1 site and traced 2 paths between sites, and 2 exchanges with one surface atom, of which DFT followed the lowest if it came within about 0.6 eV of the hops. Every energy here is DFT's, but which sites a saddle joins, and the stability of each point in other directions, rest on that corrected potential. An exchange that DFT didn't follow can still end far below the adatom's lowest site.", "left_out": "The energies have no zero-point or thermal part, and no spin–orbit coupling. The cell is neutral, and the surface has no defects but those named."}, "known_errors": ["No measurement on a strained, capped, alloyed or partly covered metal was compared. Against 87 measured barriers on flat faces, mostly of metals, r²SCAN+rVV10's median error is 26% (0.08 eV), more often too high than too low, which misses our mark of 20%. Between cases that share an adatom or a substrate and differ by over 0.1 eV, it has the right order in 169 of 186 pairs, with a mean error of 47% of the mean difference. The measurements have errors too, and those of different laboratories sometimes differ severalfold. On the 67 that all three have, the median errors are 25% in r²SCAN+rVV10, 26% in PBEsol and 19% in RPBE.", "Against 26 measured adsorption energies of metal atoms, nearly all on metals, r²SCAN+rVV10's median error is 26% (0.53 eV; always guessing the measured median gives 15%), and it binds too strongly in 21. That misses our mark of 10%.", "A harder search from other starts, begun on another potential, was made for 24 random cases of this sort. It changed none of 31 barriers by over 0.03 eV, and 2 more had a value in only one of the searches. Rearranged structures are only met by chance, and it met one over 0.1 eV below the usual search's lowest in 1 of those cases. In one its lowest site was 1.6 eV (20%) higher.", "In 15 random cases on flat metals, two more layers with a finer k-mesh and more vacuum changed barriers by a mean of 0.01 eV (2% of their mean size) and at most 0.03 eV, and adsorption energies by a mean of 0.04 eV (1% or less of their mean size) and at most 0.14 eV. In 1 case the larger cell gave no barrier. In one more the two cells' lowest sites were unlike structures, 2.8 eV apart.", "In 11 random cases on flat metals, a wider cell changed barriers by a mean of 0.01 eV (3% of their mean size) and at most 0.07 eV, and adsorption energies by a mean of 0.04 eV (1% of their mean size) and at most 0.11 eV. In one more the two cells' lowest sites were unlike structures, 1.1 eV apart."], "meanings": "An adsorption energy is from the clean slab and the free atom, and is negative where the atom binds. A barrier for hopping is the highest saddle on the lowest route that was found from the adatom's lowest site to a copy of it, less that site's energy. A structure counts as rearranged, and not as a site, if an atom of the slab has left its place, or if the adatom lies over 2 Å below where it would touch the slab from above (by covalent radii).", "energies_eV": {"barrier for hopping, in the easiest direction": {"r²SCAN+rVV10": 0.798, "PBEsol": 0.815, "RPBE": 0.771}, "adsorption energy": {"r²SCAN+rVV10": -7.627, "PBEsol": -8.2, "RPBE": -6.92}}, "agreement_between_methods": ["The barrier for hopping spans 0.044 eV among these 3 methods, or 6% of their mean size.", "The adsorption energy spans 1.280 eV among these 3 methods, or 17% of their mean size.", "They agree on the sign of each energy that more than one of them gives."], "rates_per_second": {"about": "At 25, 100, 250 and 400 °C, for crossing one copy of that saddle from the site that its barrier counts from, by transition-state theory with no tunnelling or recrossing. Every method takes r²SCAN+rVV10's prefactors, which treat the adatom alone, on a held slab, as a quantum harmonic oscillator. The prefactors haven't been checked against measurements, and an error of 0.1 eV in a barrier changes a rate 49-fold at 25 °C and 5.6-fold at 400 °C.", "hopping, in the easiest direction": {"prefactor": "1.4e12, 1.4e12, 1.4e12, 1.4e12 (from vibrations of 1.4, 3.3 and 5.3 THz at the site, and 3.1 and 5.4 THz across the saddle)", "r²SCAN+rVV10": "4.7e-2, 2.4e1, 2.9e4, 1.5e6", "PBEsol": "2.4e-2, 1.4e1, 2.0e4, 1.1e6", "RPBE": "1.3e-1, 5.5e1, 5.4e4, 2.4e6", "fastest_over_slowest": "5.5, 3.9, 2.7, 2.1"}}, "routes_in_r²SCAN+rVV10": {"barrier for hopping, in the easiest direction": "Routes of this height span the whole plane. On the corrected potential one of them has 1 move, of 2.8 Å, and advances by (-0.9, 2.7) Å."}, "sites_and_saddles_in_r²SCAN+rVV10": {"lowest site": {"place": "a long bridge (the lattice's own site)", "nearest_neighbours_A": "2 W at 2.52, 2 W at 2.85", "height_over_the_clean_slab's_outermost_atom_A": 1.86, "most_displaced_atom_of_the_slab": "W, by 0.12 Å", "adatom's_Bader_charge_e": 0.27, "adatom's_Hirshfeld_moment_muB": 0.0, "change_in_the_work_function_eV": -0.56, "atoms_around_the_adatom_A": "Ta 0.00 0.00 0.00; W -0.97 -1.37 -1.88; W 0.97 1.37 -1.88; W -1.83 1.29 -1.76; W 1.83 -1.29 -1.76; W 0.00 0.00 -4.00"}, "saddle of the hop": {"energy_over_the_lowest_site_eV": 0.798, "place": "a short bridge", "nearest_neighbours_A": "2 W at 2.46", "height_over_the_clean_slab's_outermost_atom_A": 1.93, "most_displaced_atom_of_the_slab": "W, by 0.10 Å", "adatom's_Bader_charge_e": 0.3, "adatom's_Hirshfeld_moment_muB": 0.0, "change_in_the_work_function_eV": -0.52, "adatom's_rough_share_of_the_motion_along_the_path": 0.96, "atoms_around_the_adatom_A": "Ta 0.00 0.00 0.00; W 1.49 0.05 -1.96; W -1.49 -0.05 -1.96; W -0.45 -2.59 -1.86; W 0.45 2.59 -1.86; W 2.35 -2.64 -1.89; W -2.35 2.64 -1.89"}}, "clean_surface": {"work_function_eV": {"r²SCAN+rVV10": 4.85, "PBEsol": 4.8, "RPBE": 4.55}, "top_layer's_d_band_centre_from_the_Fermi_level_eV": {"r²SCAN+rVV10": {"W": 0.07}}}, "free_atom": {"moment_muB": {"r²SCAN+rVV10": 3.0, "PBEsol": 3.0, "RPBE": 3.0}}, "run_times": ["r²SCAN+rVV10 relaxation of a bulk metal in the DFT code (1 atoms): 9 s on 8 vCPUs (AMD EPYC).", "r²SCAN+rVV10 relaxation of a clean slab (64 atoms): 387 s on 16 vCPUs (AMD EPYC).", "search for sites and paths on the learned potential PET-MAD-S v1.6.0 (65 atoms): 307 s on 8 vCPUs (AMD EPYC).", "r²SCAN+rVV10 single points that steer the search in the DFT code, 2 runs (65 atoms): 12 to 21 s each on one H100.", "search for sites and paths on the learned potential PET-OMat-S v1.0.0, corrected to the DFT points so far, 3 runs (65 atoms): 40 to 161 s each on 8 vCPUs (AMD EPYC, Intel Xeon).", "r²SCAN+rVV10 points that settle a minimum, and its search for lower states, in the DFT code (65 atoms): 43 s on one H100.", "r²SCAN+rVV10 points that settle a saddle, and its search for lower states, in the DFT code (65 atoms): 43 s on one H100.", "r²SCAN+rVV10 single point of a clean slab, with the search for lower states, in the DFT code (64 atoms): 811 s on 16 vCPUs (Intel Xeon).", "r²SCAN+rVV10 states of a free atom in the DFT code (1 atoms): 49 s on 8 vCPUs (AMD EPYC).", "r²SCAN+rVV10 single points for the adatom's vibrations in the DFT code, 2 runs (65 atoms): 24 to 30 s each on one H100.", "PBEsol relaxation of a bulk metal in the DFT code (1 atoms): 8 s on 8 vCPUs (AMD EPYC).", "PBEsol relaxation of a clean slab, 2 runs (64 atoms): 20 to 214 s each on 16 vCPUs (AMD EPYC).", "PBEsol single point of a clean slab, with the search for lower states, in the DFT code (64 atoms): 203 s on 16 vCPUs (AMD EPYC).", "PBEsol states of a free atom in the DFT code (1 atoms): 16 s on 8 vCPUs (AMD EPYC).", "PBEsol points that settle a minimum, and its search for lower states, in the DFT code (65 atoms): 24 s on one H100.", "PBEsol points that settle a saddle, and its search for lower states, in the DFT code (65 atoms): 31 s on one H100.", "RPBE relaxation of a bulk metal in the DFT code (1 atoms): 7 s on 8 vCPUs (AMD EPYC).", "RPBE relaxation of a clean slab, 2 runs (64 atoms): 21 to 214 s each on 16 vCPUs (AMD EPYC).", "RPBE single point of a clean slab, with the search for lower states, in the DFT code (64 atoms): 213 s on 16 vCPUs (AMD EPYC).", "RPBE states of a free atom in the DFT code (1 atoms): 17 s on 8 vCPUs (AMD EPYC).", "RPBE points that settle a minimum, and its search for lower states, in the DFT code (65 atoms): 39 s on one H100.", "RPBE points that settle a saddle, and its search for lower states, in the DFT code (65 atoms): 34 s on one H100."]}